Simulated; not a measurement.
{"formula": "MgMnCm2O6", "space_group": "P2_1/c", "property": "relaxed structure and formation energy", "method": {"name": "r²SCAN+U (U = 1.7 eV on Mn)", "program": "dft", "known_error": "On oxides and halides with a U in our tests, it missed measured formation enthalpies by 0.03 eV per atom and volumes by 1% on average."}, "notes": ["DFT took every step of the relaxation. No distortion of lower symmetry was looked for, except any that an order of spins or orbitals brings, so the crystal may be unstable against one.", "The values with spin–orbit coupling rest on a further run, with no atom moved and the spins started along c. All the others leave it out. With Pa to Cm we haven't tested the coupling's effect on the formation energy against measurement, and it can differ much between functionals and between programs.", "The hull is built from a list of measured and predicted phases of these elements, in the same method. Most of those were relaxed by a learned potential and then loosely by DFT, which in a few left the potential's cell as it was.", "The energies of the metals with a U, and of O₂, F₂ and Cl₂, each have a shift that is fitted to measured formation enthalpies.", "The density takes Cm's mass number as 247.", "A label such as O1 counts that element's sites, in the structure's order.", "Nearly all the compounds of Cm from which the hull is built are copies of like elements' compounds, so a missing competing phase is likelier than usual.", "Curium has no stable isotope, so this crystal is radioactive.", "Its gap is called direct or indirect in the zone of the magnetic cell, which is twice as large as the crystal's primitive cell and folds its bands.", "In our tests on oxides, the gap in r²SCAN with a U missed measured ones by 0.5 eV on average, and was about as often too wide as too narrow.", "With spin–orbit coupling a gap in r²SCAN+U is usually too narrow, so it needn't be nearer the real one than the gap without.", "r²SCAN+U can choose the wrong magnetic order, or give one to a crystal that really has none."], "caution": "Some of these results are doubtful; see the notes after them.", "structure": {"cell": {"a": 5.387, "b": 5.523, "c": 9.382, "beta": 125.19}, "sites": [["Mg", "2a", 0, 0, 0], ["Mn", "2d", 0.5, 0, 0.5], ["Cm", "4e", 0.2379, 0.0511, 0.7498], ["O", "4e", 0.1739, 0.1992, 0.456], ["O", "4e", 0.2557, 0.718, 0.4529], ["O", "4e", 0.3454, 0.0223, 0.2597]], "relaxed_in": "r²SCAN+U (U = 1.7 eV on Mn)", "before_relaxation": {"source": "a guess, made by putting other elements into another crystal's structure, with its cell estimated from like compounds, by learned potentials and a fit to DFT's volumes", "space_group": "P2_1/c", "cell": {"a": 5.346, "b": 5.527, "c": 9.321, "beta": 124.99}, "sites": [["Mg", "2a", 0, 0, 0], ["Mn", "2d", 0.5, 0, 0.5], ["Cm", "4e", 0.2349, 0.0583, 0.7492], ["O", "4e", 0.1645, 0.195, 0.4527], ["O", "4e", 0.2562, 0.7134, 0.4488], ["O", "4e", 0.3521, 0.0286, 0.2589]]}}, "values": {"formation_energy_eV_per_atom": -3.07, "energy_above_hull_meV_per_atom": 0, "band_gap_eV": 2.33, "gap_is_direct": false, "least_direct_gap_eV": 2.36, "density_g_per_cm3": 9.74, "volume_Å3_per_atom": 11.41, "magnetic_order": "antiferromagnetic", "kind_of_order_is_decided_in_this_method": true, "net_moment_μB_per_formula_unit": 0.0, "formation_energy_with_spin_orbit_eV_per_atom": -3.055, "band_gap_with_spin_orbit_eV": 1.81, "dimensions_of_bonding": 3, "is_polar": false, "nearest_neighbours_Å": {"Mn–O": 1.9, "Mg–O": 2.05, "Cm–O": 2.33}, "neighbours": {"Mg": "6 O (2 at 2.05 and 4 at 2.06 Å) [MgO₆ octahedron]", "Mn": "6 O (2 at 1.90, 2 at 1.91 and 2 at 1.92 Å) [MnO₆ octahedron]", "Cm": "8 O at 2.33 to 2.70 Å [1 more O at 3.12 Å]", "O1": "1 Mn at 1.91 Å, 1 Mg at 2.06 Å and 3 Cm (1 at 2.37, 1 at 2.56 and 1 at 2.70 Å)", "O2": "1 Mn at 1.92 Å, 1 Mg at 2.06 Å and 3 Cm (1 at 2.37, 1 at 2.55 and 1 at 2.70 Å)", "O3": "1 Mn at 1.90 Å, 1 Mg at 2.05 Å and 2 Cm at 2.33 and 2.42 Å"}, "shortest_distances_of_other_pairs_Å": {"Mg–Cm": 3.13, "Mn–Cm": 3.14, "Cm–Cm": 3.77, "Mg–Mn": 3.83}, "lowest_mixture_of_other_formulas": [{"formula": "Cm7O12", "space_group": "R-3", "share_of_atoms": 0.38, "formation_energy_eV_per_atom": -3.4, "structure_is_by_analogy": true}, {"formula": "Mg6MnO8", "space_group": "Fm-3m", "share_of_atoms": 0.25, "formation_energy_eV_per_atom": -2.85, "structure_is_from": "the Materials Project"}, {"formula": "Mn2CmO5", "space_group": "Pbam", "share_of_atoms": 0.187, "formation_energy_eV_per_atom": -2.572, "structure_is_by_analogy": true}, {"formula": "MnCmO3", "space_group": "Pnma", "share_of_atoms": 0.183, "formation_energy_eV_per_atom": -2.889, "structure_is_by_analogy": true}], "energy_above_that_mixture_meV_per_atom": -56}, "notes_on_the_results": {"notes": ["Through its 6 O, Mg shares faces with 2 Cm, edges with 4 Cm, and corners with 6 Mn and 2 Cm. Through its 6 O, Mn shares faces with 2 Cm, edges with 4 Cm, and corners with 6 Mg and 2 Cm. Through its 8 O, Cm shares faces with 1 Mg and 1 Mn, edges with 2 Mg, 2 Mn and 4 Cm, and corners with 1 Mg, 1 Mn and 6 Cm.", "The formation energy is relative to hcp Mg, Mn's fitted energy, antiferromagnetic distorted double hcp Cm and O₂'s fitted energy.", "Another structure of this formula, one built by analogy with a form of Gd₂MgMnO₆, in space group R-3, lies 18 meV per atom above the crystal.", "The relaxed crystal is itself among the listed phases, one built by analogy with a form of Sm₂MgMnO₆.", "Occupations of the d shells' natural orbitals, out of 1 for each spin, with U = 1.7 eV on Mn: Mn, majority 0.99 × 3, 0.48 × 2 and minority 0.33, 0.32, 0.14, 0.13, 0.12.", "Its band edges weren't searched for again with spin–orbit coupling, so its gap with that may be too wide."]}, "run_times": {"relaxation_and_ground_state": ["r²SCAN+U single point, 8 runs (20 atoms, spin-polarised): from 32 s (36 k-points, light settings) to 61 s (32 k-points, light settings) on 4 vCPUs (Intel Xeon), summing to 7.0 min.", "r²SCAN+U single point, 22 runs (spin-polarised): from 13 s (40 atoms, 18 k-points, light settings) to 3.4 min (40 atoms, 96 k-points) on 16 vCPUs, summing to 20 min.", "r²SCAN+U relaxation, 3 runs (spin-polarised): from 70 s (20 atoms, 36 k-points, 7 steps) to 13 min (40 atoms, 96 k-points, 6 steps) on 16 vCPUs (Intel Xeon), summing to 19 min.", "r²SCAN+U single point with band energies, 3 runs (40 atoms, spin-polarised): from 2.3 min (18 k-points, bands at 13 k-points) to 7.3 min (96 k-points, bands at 75 k-points) on 16 vCPUs, summing to 13 min.", "r²SCAN+U+SOC single point with band energies (40 atoms, 18 k-points, bands at 13 k-points): 9.5 min on 16 vCPUs (Intel Xeon).", "Together these used 17 vCPU-hours."]}}